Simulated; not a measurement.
{"formula": "LiZnP", "space_group": "F-43m", "property": "relaxed structure and ground state", "method": {"name": "r²SCANh", "program": "dft", "in_general": "The crystal is relaxed with density functional theory in a plane-wave PAW code, using r²SCANh, a hybrid of r²SCAN with a tenth of exact exchange, with spin. DFT starts from a learned potential's guess (PET-MAD or PET-OMat) where that lies near the starting structure, and from the starting structure too where the guess goes far. A few collinear magnetic orders are tried wherever a moment survives, and the relaxation keeps the starting symmetry unless such an order lowers it. All this is at 0 K, for perfectly ordered crystals, without zero-point energy, spin–orbit coupling, a Hubbard U or long-range dispersion forces. Here r²SCAN relaxes each crystal first and searches its magnetic orders. r²SCANh then relaxes it again on a coarser k-mesh, and its energy is corrected to the usual mesh by the change that r²SCAN shows between the two. That leaves an error of about 2 meV per atom in an insulator, and up to 20 in a metal. Where both functionals give a crystal no moments and a gap of over 0.15 eV, and r²SCAN shows that the coarser mesh displaces its structure, that is corrected in the same way."}, "values": {"volume_Å3_per_atom": 15.48, "density_g_per_cm3": 3.69, "formation_energy_eV_per_atom": -0.678, "band_gap_eV": 2.03, "least_direct_gap_eV": 2.71, "magnetic_order": "none"}, "structure": {"cell": {"a": 5.705}, "sites": [["Li", "4a", 0, 0, 0], ["Zn", "4b", 0.5, 0.5, 0.5], ["P", "4c", 0.25, 0.25, 0.25]], "relaxed_in": "r²SCANh", "starting_structure": "a measured one from the Crystallography Open Database", "before_relaxation": {"space_group": "F-43m", "cell": {"a": 5.779}, "sites": [["Li", "4a", 0, 0, 0], ["Zn", "4b", 0.5, 0.5, 0.5], ["P", "4c", 0.25, 0.25, 0.25]]}}, "measured": ["Measured at an unlisted temperature: a = 5.779 Å (Monatshefte für Chemie 80, 734, 1949; COD 1538772). The relaxed volume is 3.8% smaller."], "notes_on_the_results": {"notes": ["Relaxed LiZnP: space group F-43m, 3 atoms in the primitive cell, 15.48 Å³ per atom, 3.69 g/cm³", "Neighbours: Li has 4 P at 2.47 Å and 6 Zn at 2.85 Å [LiP₄ tetrahedron]. Zn has 4 P at 2.47 Å and 6 Li at 2.85 Å [ZnP₄ tetrahedron]. P has 4 Zn at 2.47 Å and 4 Li at 2.47 Å [PZn₄Li₄ cube].", "Formation energy: −0.678 eV per atom, from bcc Li (space group Im-3m), hcp Zn (space group P6_3/mmc) and black P (space group Cmce; measured enthalpies start from red P or else from white P, which lies higher).", "Magnetism: no moments.", "r²SCAN had relaxed the crystal to 15.48 Å³ per atom.", "Band gap (r²SCANh): 2.03 eV, indirect, from Γ to X. The least direct gap is 2.71 eV, at Γ. On this structure r²SCAN's gap is 1.58 eV, and its least direct gap is 2.17 eV."]}, "run_times": {"this_calculation": ["r²SCAN single point, 3 runs (3 atoms): from 3 s (9×9×9 k-mesh) to 4 s (6×6×6 k-mesh, spin-polarised) on 4 vCPUs (AMD EPYC), summing to 10 s.", "r²SCAN relaxation (3 atoms, 6×6×6 k-mesh, 4 steps): 3 s on 4 vCPUs (AMD EPYC).", "r²SCANh relaxation (3 atoms, 5×5×5 k-mesh, 2 steps): 5 s on 16 vCPUs (AMD EPYC).", "r²SCAN single point with band energies, 2 runs (3 atoms, 6×6×6 k-mesh): 3 s (bands at 5 k-points) and 4 s (bands at 52 k-points) on 4 vCPUs (AMD EPYC).", "r²SCANh single point (3 atoms, 6×6×6 k-mesh): 4 s on 16 vCPUs (Intel Xeon).", "Together these used 3.7 vCPU-minutes."]}}